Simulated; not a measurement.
{"formula": "BaAl4", "space_group": "I4/mmm", "property": "surface energy and work function", "of": {"face": "(0 0 1)", "termination": "half a plane of Ba, with Al at 1.35 Å beneath it as cut"}, "method": {"name": "r²SCAN on a slab", "program": "dft", "known_error": "In our r²SCAN tests, work functions were 0.2 eV too low on average and up to 0.7 (37 faces of 16 crystals), and five elements' mean surface energies within 21% of measurement; compounds' are untested."}, "notes": ["The surface stress is rough: in our test on one face of a metal, it went from 0.8 to 1.9 N/m with the mesh and the thickness.", "The cut leaves half of one plane on each side, and a face that ends in a whole plane can have very different values.", "The cut breaks 38.3 Ba–Al (3.50 to 3.64 Å) and 4.8 Al–Al (2.70 Å) bonds per nm², for the two new faces together.", "The slab is bare and stoichiometric. A learned potential (PET-OMat) chose its cut and starting positions, from which r²SCAN relaxed it. A reconstruction may have been missed, and no other thickness was tried."], "values": {"surface_energy_J_per_m2": 1.03, "work_function_eV": 2.24, "tensile_surface_stress_averaged_over_directions_N_per_m": 1.2, "outer_atoms_move_out_from_slab_middle_A": {"Ba": -0.13}}, "structure": {"cell": {"a": 4.57, "c": 11.315}, "sites": [["Ba", "2a", 0, 0, 0], ["Al", "4d", 0, 0.5, 0.25], ["Al", "4e", 0, 0, 0.3805]], "relaxed_in": "r²SCAN", "starting_structure": "a calculated one from the Materials Project", "slab": {"atoms": 30, "thickness_A": 17.0, "surface_cell": {"a": 6.46, "b": 6.46, "gamma": 90.0}}}, "ground_state": {"method": "r²SCAN", "program": "dft", "energy_above_hull_meV_per_atom": 0, "magnetic_order": "none"}, "notes_on_the_results": {"notes": ["Another cut of this face gives 1.07 J/m², as the mean of its two sides."]}, "run_times": {"this_property": ["The learned potential PET-OMat, first guess at the structure, which DFT may not use (5 atoms): 7 s on 4 vCPUs (Intel Xeon).", "The learned potential PET-OMat, screening and relaxations of candidate slabs, 3 runs (at most 112 atoms): from 30 s (1 face) to 2.2 min (13 faces) on 16 vCPUs (Intel Xeon), summing to 3.3 min.", "r²SCAN relaxation in a fixed cell, 5 runs (cell with vacuum): from 11 s (15 atoms, 64 k-points, 4 steps) to 43 s (40 atoms, 24 k-points, 5 steps) on 16 vCPUs (AMD EPYC), summing to 2.5 min.", "r²SCAN single point, 6 runs: from 14 s (10 atoms, 972 k-points) to 47 s (40 atoms, 54 k-points, cell with vacuum) on 16 vCPUs, summing to 3.0 min.", "r²SCAN single point, 4 runs: from 15 s (5 atoms, 12×12×12 k-mesh) to 43 s (5 atoms, 2,304 k-points) on 4 vCPUs (AMD EPYC), summing to 1.9 min.", "Together these used 2.5 vCPU-hours.", "These runs were for 5 cuts of its faces together."]}}